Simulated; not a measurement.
{"formula": "Rb2AgAlH6", "space_group": "I4/mmm", "property": "relaxed structure and formation energy", "method": {"name": "r²SCAN", "program": "dft", "known_error": "On compounds other than oxides and halides in our tests, it missed measured formation enthalpies by 0.06 eV per atom and volumes by 1.6% on average. Its competing phases and elements may have used any of our builds. Put on one zero, their energies agreed within 0.13 meV per atom in nine of ten, but about one magnetic run in fifty ended in another state."}, "notes": ["A learned potential took the relaxation's first steps, and DFT finished it. No distortion of lower symmetry was looked for, except any that an order of spins or orbitals brings, so the crystal may be unstable against one.", "The hull is built from a list of measured and predicted phases of these elements, in the same method. Most of those were relaxed by a learned potential and then loosely by DFT, which in a few left the potential's cell as it was.", "In our tests the cohesive energies of 22 transition metals missed by 0.4 eV per atom on average, and a compound carries its elements' errors in proportion.", "The formation energy leaves out zero-point energy, which matters with so much hydrogen.", "A label such as H1 counts that element's sites, in the structure's order.", "The formation energy is relative to bcc Rb, fcc Ag, fcc Al and H₂ molecules.", "Our list of phases has no other structure of this formula, so none was compared.", "The gap in r²SCAN is typically 20 to 30% too narrow, by our tests."], "structure": {"cell": {"a": 6.204, "c": 7.378}, "sites": [["Rb", "4d", 0, 0.5, 0.25], ["Ag", "2a", 0, 0, 0], ["Al", "2b", 0, 0, 0.5], ["H", "4e", 0, 0, 0.2391], ["H", "8h", 0.3031, 0.3031, 0]], "relaxed_in": "r²SCAN", "before_relaxation": {"source": "a calculated one from the Alexandria database", "space_group": "I4/mmm", "cell": {"a": 6.15, "c": 7.456}, "sites": [["Rb", "4d", 0, 0.5, 0.25], ["Ag", "2a", 0, 0, 0], ["Al", "2b", 0, 0, 0.5], ["H", "4e", 0, 0, 0.2402], ["H", "8h", 0.2996, 0.2996, 0]]}}, "values": {"formation_energy_eV_per_atom": -0.181, "energy_above_hull_meV_per_atom": 67, "cohesive_energy_eV_per_atom": 2.38, "band_gap_eV": 1.6, "gap_is_direct": false, "least_direct_gap_eV": 2.53, "density_g_per_cm3": 3.65, "volume_Å3_per_atom": 14.2, "magnetic_order": "none", "dimensions_of_bonding": 3, "is_polar": false, "nearest_neighbours_Å": {"Al–H": 1.73, "Ag–H": 1.76, "Rb–H": 2.9}, "neighbours": {"Rb": "12 H (8 at 2.90 and 4 at 3.10 Å) [distorted RbH₁₂ cuboctahedron]", "Ag": "2 H at 1.76 Å (180° apart)", "Al": "6 H (4 at 1.73 and 2 at 1.93 Å) [AlH₆ octahedron, uneven bonds]", "H1": "1 Ag at 1.76 Å, 1 Al at 1.93 Å and 4 Rb at 3.10 Å", "H2": "1 Al at 1.73 Å and 4 Rb at 2.90 Å"}, "shortest_distances_of_other_pairs_Å": {"Rb–Ag": 3.61, "Rb–Al": 3.61, "Rb–Rb": 3.69, "Ag–Al": 3.69}, "lowest_mixture_of_other_formulas": [{"formula": "Rb2AlH5", "space_group": "P4/mmm", "share_of_atoms": 0.8, "formation_energy_eV_per_atom": -0.31, "structure_is_by_analogy": true}, {"formula": "Ag", "share_of_atoms": 0.1}, {"formula": "H2", "share_of_atoms": 0.1}], "energy_above_that_mixture_meV_per_atom": 67}, "notes_on_the_results": {"notes": ["No moments survive from a start with parallel spins.", "The band gap is indirect, from the zone-boundary point k = (0.5, 0.5, 0) to Γ. The least direct gap lies at a point near k = (0.19, 0.19, 0). Here k is in the reciprocal axes of the conventional cell."]}, "run_times": {"relaxation_and_ground_state": ["The learned potential PET-MAD, first guess at the structure, which DFT may not use (10 atoms): 9 s on 4 vCPUs (AMD EPYC).", "r²SCAN single point, 2 runs (10 atoms): 8 s (7×7×7 k-mesh) and 12 s (75 k-points, spin-polarised) on 4 vCPUs (Intel Xeon).", "r²SCAN relaxation (10 atoms, 75 k-points, 6 steps): 11 s on 4 vCPUs (Intel Xeon).", "r²SCAN single point with band energies, 2 runs (10 atoms, 75 k-points): 7 s (bands at 21 k-points) and 9 s (bands at 60 k-points) on 4 vCPUs (Intel Xeon).", "Together these used 3.7 vCPU-minutes."]}}